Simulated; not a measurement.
{"formula": "Ca2AlMoO6", "space_group": "P2_1/c", "property": "magnetic ground state among collinear orders", "method": {"name": "r²SCAN+U (U = 2.7 eV on Mo)", "program": "dft", "known_error": "On oxides and halides with a U in our tests, it told rightly whether a magnet has a net moment or is an antiferromagnet in 158 of 184, missed measured ordered moments by 0.3 μB on average, and gave an order to 10 of 11 that really have none. Its competing phases and elements may have used one too. Put on one zero, their energies agreed within 0.13 meV per atom in nine of ten, but about one magnetic run in fifty ended in another state."}, "notes": ["The moments are spins alone, and a site's is that within a sphere whose radius is about 0.4 of its atom's shortest bond. That holds only a third to three quarters of a 4d or 5d ion's spin.", "The gap in r²SCAN+U may be too narrow, but a U on Mo or W can also open a gap in a crystal that is really a metal.", "A U can give moments to a compound with one d electron that really has none, as it does the metal SrVO₃, and VO₂, whose ions really pair."], "caution": "Some of these results are doubtful; see the notes after them.", "structure": {"cell": {"a": 5.328, "b": 5.372, "c": 9.264, "beta": 124.63}, "sites": [["Ca", "4e", 0.2402, 0.0378, 0.7467], ["Al", "2a", 0, 0, 0], ["Mo", "2d", 0.5, 0, 0.5], ["O", "4e", 0.1635, 0.2191, 0.4603], ["O", "4e", 0.2566, 0.7148, 0.4651], ["O", "4e", 0.3144, 0.0164, 0.2427]], "relaxed_in": "r²SCAN+U (U = 2.7 eV on Mo)", "starting_structure": "a calculated one from the Alexandria database"}, "values": {"magnetic_order": "ferromagnetic", "kind_of_order_is_decided_in_this_method": true, "net_moment_μB_per_formula_unit": 1.0, "magnetisation_T": 0.11, "site_moments_μB": {"Mo": 0.53}, "list_of_orders": [{"order": "parallel spins", "energy_meV_per_magnetic_atom": 0}, {"order": "spins opposed in half of the Mo–Mo pairs at 5.33 Å, half at 5.35 Å and none at 5.38 Å", "energy_meV_per_magnetic_atom": 2.2}, {"order": "spins opposed in all of the Mo–Mo pairs at 5.33 Å, all at 5.35 Å and none at 5.38 Å", "energy_meV_per_magnetic_atom": 4.5}, {"order": "spins opposed in none of the Mo–Mo pairs at 5.33 Å, half at 5.35 Å and 1/3 at 5.38 Å", "energy_meV_per_magnetic_atom": 4.6}]}, "ground_state": {"method": "r²SCAN+U", "program": "dft", "energy_above_hull_meV_per_atom": 8}, "notes_on_the_results": {"notes": ["By their coarse meshes of k-points, the list's energies can be several meV off.", "This is the lowest state found from ten collinear starts. The list's distances and energies, per Mo, are from rougher runs with fewer k-points, on the structure relaxed from parallel spins. With the full k-points, and relaxed only where that promised a gain, the best other state of short period lies 4.5 meV per Mo higher. An order that turns over less often, as with two layers up and two down, lies closer to parallel spins, at +2.2 meV per Mo with the full k-points, but isn't counted as the best other state. The list leaves out further states, from +4.8 up.", "The electrons with a U may settle in several states, and this is the lowest that a search found in this cell."]}}